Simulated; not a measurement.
{"formula": "Na2HgGeS4", "space_group": "I-4", "property": "band gap", "method": {"name": "HSE06, without phonons or spin–orbit coupling, but for the values that name the coupling", "program": "dft", "known_error": "In our tests on 150 semiconductors to which it gave 1 to 4 eV, HSE06 missed the measured gap by 0.3 eV on average, and was up to about 1 eV too narrow in ionic ones."}, "notes": ["The change that spin–orbit coupling makes to the gap is from HSE06 made self-consistent with it."], "structure": {"cell": {"a": 6.429, "c": 9.467}, "sites": [["Na", "2a", 0, 0, 0], ["Na", "2c", 0, 0.5, 0.25], ["Hg", "2b", 0, 0, 0.5], ["Ge", "2d", 0, 0.5, 0.75], ["S", "8g", 0.2008, 0.2819, 0.6304]], "relaxed_in": "r²SCAN+rVV10", "starting_structure": "a calculated one, made by putting other elements into a structure from the Materials Project or the Crystallography Open Database and relaxing it with the learned potential PET-OMat"}, "values": {"band_gap_eV": 2.94, "gap_type": "direct", "valence_top_at": "Γ", "conduction_bottom_at": "Γ", "least_direct_gap_eV": 2.94, "band_gap_with_spin_orbit_eV": 2.94, "least_direct_gap_with_spin_orbit_eV": 2.94}, "ground_state": {"method": "r²SCAN+rVV10", "program": "dft", "energy_above_hull_meV_per_atom": 31, "band_gap_eV": 2.33, "band_gap_with_spin_orbit_eV": 2.32, "magnetic_order": "none"}, "notes_on_the_results": {"notes": ["The remaining notes are on the crystal's structure and ground state.", "The crystal's relaxation began in space group C2 with 8 atoms in the primitive cell, and ended within 0.03 Å of the higher symmetry of space group I-4."]}, "run_times": {"this_property": ["HSE06 single point with band energies (8 atoms, 48 k-points, bands at 3 k-points): 15 s on 16 vCPUs (Intel Xeon).", "HSE06 single point (8 atoms, 3×3×3 k-mesh): 6 s on 16 vCPUs (Intel Xeon).", "HSE06+SOC single point (8 atoms, 3×3×3 k-mesh): 42 s on 16 vCPUs (Intel Xeon).", "Together these used 17 vCPU-minutes."]}}